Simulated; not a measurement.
{"formula": "CaIn2O4", "space_group": "Cmcm", "property": "relaxed structure and formation energy", "method": {"name": "r²SCAN", "program": "dft", "known_error": "On oxides and halides in our tests, it missed measured formation enthalpies by 0.07 eV per atom and volumes by 1% on average. Its competing phases and elements may have used one too. Put on one zero, their energies agreed within 0.13 meV per atom in nine of ten, but about one magnetic run in fifty ended in another state."}, "notes": ["A learned potential took the relaxation's first steps, and DFT finished it. No distortion of lower symmetry was looked for, except any that an order of spins or orbitals brings, so the crystal may be unstable against one.", "The hull is built from a list of measured and predicted phases of these elements, in the same method. Most of those were relaxed by a learned potential and then loosely by DFT, which in a few left the potential's cell as it was.", "A label such as O1 counts that element's sites, in the structure's order.", "The formation energy is relative to fcc Ca, tetragonal In and O₂ molecules.", "The gap of an oxide of Zn, Cd, In or tetravalent Sn in r²SCAN is often half the real one."], "structure": {"cell": {"a": 3.201, "b": 10.573, "c": 10.459}, "sites": [["Ca", "4c", 0, 0.1118, 0.25], ["In", "8f", 0, 0.3659, 0.0725], ["O", "4a", 0, 0, 0], ["O", "4c", 0, 0.4568, 0.25], ["O", "8f", 0, 0.2727, 0.6125]], "relaxed_in": "r²SCAN", "before_relaxation": {"source": "a guess, made by putting other elements into another crystal's structure, and relaxing or resizing it with learned potentials", "space_group": "Cmcm", "cell": {"a": 3.201, "b": 10.578, "c": 10.456}, "sites": [["Ca", "4c", 0, 0.1114, 0.25], ["In", "8f", 0, 0.3658, 0.0724], ["O", "4a", 0, 0, 0], ["O", "4c", 0, 0.4564, 0.25], ["O", "8f", 0, 0.2728, 0.6123]]}}, "values": {"formation_energy_eV_per_atom": -2.25, "energy_above_hull_meV_per_atom": 14, "cohesive_energy_eV_per_atom": 4.86, "band_gap_eV": 2.36, "gap_is_direct": false, "least_direct_gap_eV": 2.42, "density_g_per_cm3": 6.26, "volume_Å3_per_atom": 12.64, "magnetic_order": "none", "dimensions_of_bonding": 3, "is_polar": false, "nearest_neighbours_Å": {"In–O": 2.09, "Ca–O": 2.29}, "neighbours": {"Ca": "8 O (2 at 2.29, 4 at 2.47 and 2 at 2.87 Å)", "In": "6 O at 2.09 to 2.27 Å [InO₆ octahedron, angles 82 to 98°]", "O1": "4 In at 2.27 Å and 2 Ca at 2.87 Å", "O2": "2 In at 2.09 Å and 2 Ca at 2.29 Å", "O3": "3 In (1 at 2.17 and 2 at 2.21 Å) and 2 Ca at 2.47 Å"}, "shortest_distances_of_other_pairs_Å": {"Ca–Ca": 3.2, "In–In": 3.2, "Ca–In": 3.27}, "lowest_mixture_of_other_formulas": [{"formula": "In2O3", "space_group": "Ia-3", "share_of_atoms": 0.714, "formation_energy_eV_per_atom": -1.851, "structure_is_from": "the Materials Project"}, {"formula": "CaO", "space_group": "Fm-3m", "share_of_atoms": 0.286, "formation_energy_eV_per_atom": -3.219, "structure_is_from": "the Materials Project"}], "energy_above_that_mixture_meV_per_atom": -8}, "measured": ["Measured on CaIn2O4 (Pnma): band gap 3.2 eV (powder, approximate, RuO2-loaded photocatalyst).", "Measured on CaIn2O4 (orthorhombic, Pnma): band gap 3.88 eV (powder, diffuse reflectance)."], "notes_on_the_results": {"notes": ["Through its 8 O, Ca shares faces with 2 Ca, edges with 10 In, and corners with 2 Ca and 4 In. Through its 6 O, In shares edges with 5 Ca and 5 In, and corners with 2 Ca and 3 In (In–O–In 125 to 180°).", "The crystal lies 14 meV per atom above another structure of this formula, one built by analogy with a form of SrIn₂O₄, in space group Pnma. That structure has a formation energy of −2.264 eV per atom and 12.6 Å³ per atom, and is listed with 28 atoms in its primitive cell. On its own mesh of k-points, that structure's gap is 2.6 eV in r²SCAN.", "The relaxed crystal is itself among the listed phases, one built by analogy with a form of Tl₂CaO₄.", "No moments survive from a start with parallel spins.", "The band gap is indirect, from the zone-boundary point k = (0, 1, 0) to Γ. The least direct gap lies at Γ. Here k is in the reciprocal axes of the conventional cell."]}, "run_times": {"relaxation_and_ground_state": ["The learned potential PET-MAD, first guess at the structure, which DFT may not use (14 atoms): 12 s on 4 vCPUs (Intel Xeon).", "r²SCAN single point, 2 runs (14 atoms): 13 s (80 k-points, spin-polarised) and 15 s (240 k-points) on 4 vCPUs (AMD EPYC).", "r²SCAN relaxation (14 atoms, 80 k-points, 3 steps): 12 s on 4 vCPUs (AMD EPYC).", "r²SCAN single point with band energies (14 atoms, 80 k-points, bands at 84 k-points): 8 s on 16 vCPUs (AMD EPYC).", "r²SCAN single point with band energies (14 atoms, 80 k-points, bands at 8 k-points): 9 s on 4 vCPUs (AMD EPYC).", "Together these used 6.2 vCPU-minutes."]}}